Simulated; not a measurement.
{"formula": "BaSr6Bi3Fe3O16", "space_group": "I4mm", "property": "magnetic ground state among collinear orders", "method": {"name": "r²SCAN+U (U = 2.5 eV on Fe)", "program": "dft", "known_error": "On oxides and halides with a U in our tests, it told rightly whether a magnet has a net moment or is an antiferromagnet in 158 of 184, missed measured ordered moments by 0.3 μB on average, and gave an order to 10 of 11 that really have none. Its competing phases and elements may have used any of our builds. Put on one zero, their energies agreed within 0.13 meV per atom in nine of ten, but about one magnetic run in fifty ended in another state."}, "notes": ["The moments are spins alone, and a site's is that within a sphere whose radius is about 0.4 of its atom's shortest bond.", "A label such as Fe1 counts that element's sites, in the structure's order.", "The values with spin–orbit coupling rest on a further run, with no atom moved and the spins started along c. All the others leave it out."], "caution": "Some of these results are doubtful; see the notes after them.", "values": {"magnetic_order": "antiferromagnetic", "kind_of_order_is_decided_in_this_method": true, "net_moment_μB_per_formula_unit": 0.0, "site_moments_μB": {"Fe1": [3.73, -3.73], "Fe2": [3.73, -3.73], "Fe3": [3.71, -3.71], "O2": [0.16, -0.16], "O7": [0.16, -0.16], "O10": [0.16, -0.16]}, "with_spin_orbit": {"sizes_of_spin_moments_μB": {"Fe": 3.72, "O": {"from": 0.0, "to": 0.17}}}, "without_it_on_the_same_k_points": {"sizes_of_spin_moments_μB": {"Fe": 3.72, "O": {"from": 0.0, "to": 0.16}}}, "list_of_orders": [{"order": "the ground state's order (spins opposed in all of the Fe1–Fe1 pairs at 3.76 Å, all of the Fe2–Fe2 pairs at 3.76 Å, all of the Fe3–Fe3 pairs at 3.76 Å, half of the Fe1–Fe2 pairs at 6.67 Å, half of the Fe2–Fe3 pairs at 12.64 Å and half of the Fe1–Fe3 pairs at 13.00 Å)", "energy_meV_per_magnetic_atom": -36}, {"order": "spins opposed in none of the Fe1–Fe1 pairs at 3.76 Å, none of the Fe2–Fe2 pairs at 3.76 Å, none of the Fe3–Fe3 pairs at 3.76 Å, all of the Fe1–Fe2 pairs at 6.67 Å, none of the Fe2–Fe3 pairs at 12.64 Å and all of the Fe1–Fe3 pairs at 13.00 Å", "energy_meV_per_magnetic_atom": -1.2}, {"order": "spins opposed in none of the Fe1–Fe1 pairs at 3.76 Å, none of the Fe2–Fe2 pairs at 3.76 Å, none of the Fe3–Fe3 pairs at 3.76 Å, all of the Fe1–Fe2 pairs at 6.67 Å, all of the Fe2–Fe3 pairs at 12.64 Å and none of the Fe1–Fe3 pairs at 13.00 Å", "energy_meV_per_magnetic_atom": -1.1}, {"order": "parallel spins", "energy_meV_per_magnetic_atom": 0}]}, "structure": {"cell": {"a": 3.755, "c": 63.175}, "sites": [["Ba", "2a", 0, 0, -0.0008], ["Sr", "2a", 0, 0, 0.092], ["Sr", "2a", 0, 0, 0.1508], ["Sr", "2a", 0, 0, 0.3948], ["Sr", "2a", 0, 0, 0.4545], ["Sr", "2a", 0, 0, 0.6946], ["Sr", "2a", 0, 0, 0.7535], ["Bi", "2a", 0, 0, 0.2985], ["Bi", "2a", 0, 0, 0.5469], ["Bi", "2a", 0, 0, 0.8499], ["Fe", "2a", 0, 0, 0.2209], ["Fe", "2a", 0, 0, 0.6245], ["Fe", "2a", 0, 0, 0.9273], ["O", "2a", 0, 0, 0.0466], ["O", "2a", 0, 0, 0.1903], ["O", "2a", 0, 0, 0.2667], ["O", "2a", 0, 0, 0.3506], ["O", "2a", 0, 0, 0.4946], ["O", "2a", 0, 0, 0.5787], ["O", "2a", 0, 0, 0.6552], ["O", "2a", 0, 0, 0.7977], ["O", "2a", 0, 0, 0.8816], ["O", "2a", 0, 0, 0.9578], ["O", "4b", 0, 0.5, 0.1186], ["O", "4b", 0, 0.5, 0.2268], ["O", "4b", 0, 0.5, 0.4215]], "relaxed_in": "r²SCAN+U (U = 2.5 eV on Fe)", "starting_structure": "a calculated one from the Materials Project"}, "ground_state": {"method": "r²SCAN+U", "program": "dft", "energy_above_hull_meV_per_atom": 96}, "notes_on_the_results": {"notes": ["By their coarse meshes of k-points, the list's energies can be several meV off.", "Spins are opposed in all of the Fe1–Fe1 pairs at 3.75 Å and in all of the Fe2–Fe2 pairs at 3.75 Å. The spins form alternating (110) layers, 2.7 Å apart. The pairs that O bridges at over 140° are Fe–O–Fe at 3.75 Å (158°), all opposed.", "This is the lowest state found from 11 collinear starts. The list's distances and energies, per Fe, are from rougher runs with fewer k-points, on the structure relaxed from parallel spins. With the two compared states relaxed and with the full k-points, this state lies 81 meV per Fe below parallel spins. The list leaves out further states, from −1.1 up.", "This order ends lower than in the list, after a relaxation that strains the crystal by up to 1.2% and shifts atoms by up to 0.10 Å.", "The electrons with a U may settle in several states, and this is the lowest that a search found in this cell.", "The crystal comes out as a metal with its U, which suits insulators: a U favours moments, and an order of charges or orbitals that would open a gap can be missed."]}}